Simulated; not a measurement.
{"material": "amorphous Nd₀.₉In₀.₁O₁.₅ on Ge", "family": "amorphous insulators on silicon, germanium and other cubic channels", "design": {"channel": "Ge", "host": "Nd", "guest": "In", "share": 0.1, "nitrogen": 0}, "what": "one periodic stack of partly crystallised Nd₀.₉In₀.₁O₁.₅ and Ge(001), with two interfaces", "formula": "In5Nd43Ge88O88", "method": "A stack is periodic, with two abrupt interfaces on Ge(001), and has no native oxide, interlayer, hydrogen or fixed charge. The insulator has just enough extra anions to take the electrons of the faces' cut bonds. The insulator was melted and quenched between the faces by the learned potential PET-MAD, with every mass set to 25 u, under restraints that keep the channel whole, its back bonds free of anions, the anions apart and the film unpolarised. Then r²SCAN relaxed it for up to about eight steps at one k-point, with the channel's inner planes held, and lined up the two sides by the potentials at their atoms. The insulator's edges are medians over 6 cells of the glass alone, which PET-MAD quenched and r²SCAN relaxed. They are from PBE0 with 1/ε∞ of exact exchange, in one snapshot of PET-MAD's zero-point and 300 K vibrations. The channel's edges are HSE06's at r²SCAN's lattice, with the valence edge raised as spin–orbit coupling raises r²SCAN's. The code is our DFT code, but for the channel's lattice and spin–orbit shift and the glass's ε∞, which are VASP's.", "check_against_measurements": {"summary": "This method failed its check, against internal photoemission from one group on 12 channels and photoemission from seven groups on silicon. Between channels, a change in the insulator's conduction edge over the channel's valence edge was 0.68 eV off (root mean square), where 0.5 was allowed and predicting no change gives 0.70. A change of insulator was 0.69 eV off for electrons, against 0.64, and 0.87 for holes, against 0.92. Without silica, both were about twice as far off as predicting no change. Against internal photoemission, the conduction edges of insulators other than silica lay 0.5 eV too low on silicon, on average, and 0.5 eV too high on germanium. Barriers for holes were 0.7 eV too high on average, and Al₂O₃'s and HfO₂'s on silicon 0.9 to 2.3 eV too high. Nine of the alloy channels weren't compared, SiGe among them. The channel's gap, which the barrier for electrons subtracts, is unchecked, as are the density, the permittivity and the bonds.", "properties": {}}, "known_limit": "Where our DFT code holds a lanthanide's 4f shell in the core, it uses pslibrary's PAW files with an added f projector. That projector was set by agreement with VASP, so a repeat in VASP isn't wholly independent.", "caveats": ["The potential feels no long-range field, and it sets where the ions near the interface end up, and so the interface's dipole. Melting eight pairs again in r²SCAN moved their mean barriers by up to 0.7 eV, and the standard errors leave that out.", "A stack has a gap if r²SCAN gives it over 0.3 eV at its one k-point. The others are averaged in, and the mean is unsound if they are the majority.", "The learned potential treated Nd as La. DFT has Nd with its 4f shell in the core, so the edges leave out any 4f levels.", "By our own rule, a cell is partly crystallised if its cations' strongest Bragg peak is over half a perfect crystal's. Glassy ones have 0.15 to 0.4 of it, and some lie between.", "The hybrid's gaps of these glasses can miss those of real films by about 2 eV either way. Silica's is 9.9 eV against a measured 8.9 (Afanas'ev and Stesmans, 2000)."], "this_stack": {"electron_barrier_ev": 2.261, "hole_barrier_ev": 1.673, "r2scan_gap_at_one_k_point_ev": 0.457}, "mean_of_all_stacks": {"electron_barrier_ev": 2.263, "hole_barrier_ev": 1.672, "percent_with_a_gap": 80.0}, "partly_crystallised": true, "strongest_bragg_peak_of_the_cations": 0.578, "mean_atom_of_the_channel_faces": {"bonds_to_insulator_anions": 1.938, "bonds_to_insulator_cations": 0.0, "bonds_along_the_face": 0.125, "share_with_under_four_bonds": 0.0}, "largest_force_left_ev_angstrom": 0.084, "quench_ps": 14.1, "structure_from_learned_potential": {"lattice_angstrom": [[11.361, 0.0, 0.0], [0.0, 11.361, 0.0], [0.0, 0.0, 34.604]], "sites_fractional": [["Ge", 0.0238, 0.0162, 0.4139], ["Ge", 0.2462, 0.2389, 0.4028], ["Ge", 0.0552, 0.536, 0.4023], ["Ge", 0.2045, 0.7058, 0.4051], ["Ge", 0.5303, 0.9864, 0.4055], ["Ge", 0.723, 0.2214, 0.4143], ["Ge", 0.5142, 0.5431, 0.4158], ["Ge", 0.7713, 0.6841, 0.4336], ["Ge", 0.1336, 0.377, 0.3636], ["Ge", 0.3866, 0.1127, 0.3685], ["Ge", 0.1207, 0.8724, 0.3697], ["Ge", 0.3794, 0.6352, 0.3684], ["Ge", 0.6186, 0.3792, 0.3761], ["Ge", 0.8729, 0.121, 0.3725], ["Ge", 0.6585, 0.8485, 0.3706], ["Ge", 0.8733, 0.6204, 0.373], ["Ge", 0.9958, 0.2485, 0.3293], ["Ge", 0.2504, 0.9971, 0.3288], ["Ge", 0.9919, 0.7501, 0.3294], ["Ge", 0.2601, 0.5051, 0.3266], ["Ge", 0.5014, 0.2532, 0.33], ["Ge", 0.7503, 0.9977, 0.3291], ["Ge", 0.5068, 0.7601, 0.3284], ["Ge", 0.748, 0.4952, 0.3313], ["Ge", 0.125, 0.125, 0.2873], ["Ge", 0.375, 0.375, 0.2873], ["Ge", 0.125, 0.625, 0.2873], ["Ge", 0.375, 0.875, 0.2873], ["Ge", 0.625, 0.125, 0.2873], ["Ge", 0.875, 0.375, 0.2873], ["Ge", 0.625, 0.625, 0.2873], ["Ge", 0.875, 0.875, 0.2873], ["Ge", 0.0, 0.0, 0.2462], ["Ge", 0.25, 0.25, 0.2462], ["Ge", 0.0, 0.5, 0.2462], ["Ge", 0.25, 0.75, 0.2462], ["Ge", 0.5, 0.0, 0.2462], ["Ge", 0.75, 0.25, 0.2462], ["Ge", 0.5, 0.5, 0.2462], ["Ge", 0.75, 0.75, 0.2462], ["Ge", 0.125, 0.375, 0.2052], ["Ge", 0.375, 0.125, 0.2052], ["Ge", 0.125, 0.875, 0.2052], ["Ge", 0.375, 0.625, 0.2052], ["Ge", 0.625, 0.375, 0.2052], ["Ge", 0.875, 0.125, 0.2052], ["Ge", 0.625, 0.875, 0.2052], ["Ge", 0.875, 0.625, 0.2052], ["Ge", 0.0, 0.25, 0.1642], ["Ge", 0.25, 0.0, 0.1642], ["Ge", 0.0, 0.75, 0.1642], ["Ge", 0.25, 0.5, 0.1642], ["Ge", 0.5, 0.25, 0.1642], ["Ge", 0.75, 0.0, 0.1642], ["Ge", 0.5, 0.75, 0.1642], ["Ge", 0.75, 0.5, 0.1642], ["Ge", 0.125, 0.125, 0.1231], ["Ge", 0.375, 0.375, 0.1231], ["Ge", 0.125, 0.625, 0.1231], ["Ge", 0.375, 0.875, 0.1231], ["Ge", 0.625, 0.125, 0.1231], ["Ge", 0.875, 0.375, 0.1231], ["Ge", 0.625, 0.625, 0.1231], ["Ge", 0.875, 0.875, 0.1231], ["Ge", 0.9959, 0.0038, 0.0831], ["Ge", 0.2537, 0.2469, 0.0826], ["Ge", 0.999, 0.502, 0.0795], ["Ge", 0.2515, 0.7482, 0.0803], ["Ge", 0.5013, 0.9992, 0.0803], ["Ge", 0.7447, 0.2563, 0.0798], ["Ge", 0.5007, 0.5011, 0.081], ["Ge", 0.754, 0.7467, 0.0829], ["Ge", 0.1243, 0.3649, 0.0422], ["Ge", 0.3863, 0.1362, 0.0389], ["Ge", 0.1252, 0.884, 0.043], ["Ge", 0.3783, 0.6215, 0.0383], ["Ge", 0.6272, 0.3884, 0.0362], ["Ge", 0.8688, 0.1247, 0.0414], ["Ge", 0.6262, 0.8631, 0.0424], ["Ge", 0.8784, 0.6376, 0.0374], ["Ge", 0.0106, 0.2277, 0.0007], ["Ge", 0.2352, 0.0261, 0.0042], ["Ge", 0.9873, 0.7913, 0.9977], ["Ge", 0.2651, 0.4704, 0.0024], ["Ge", 0.4879, 0.2803, 0.9936], ["Ge", 0.7584, 0.9799, 0.0032], ["Ge", 0.5204, 0.7323, 0.9971], ["Ge", 0.736, 0.5368, 0.9948], ["O", 0.2777, 0.2084, 0.6013], ["O", 0.8461, 0.0872, 0.7859], ["O", 0.5152, 0.2941, 0.822], ["Nd", 0.1286, 0.8554, 0.8252], ["Nd", 0.2381, 0.2032, 0.6689], ["O", 0.457, 0.7989, 0.9572], ["O", 0.7245, 0.2395, 0.6524], ["O", 0.2187, 0.8593, 0.8875], ["O", 0.7885, 0.3195, 0.8306], ["O", 0.8034, 0.1311, 0.8901], ["Nd", 0.4736, 0.0084, 0.9306], ["Nd", 0.9023, 0.0647, 0.523], ["O", 0.2078, 0.7325, 0.4562], ["O", 0.617, 0.6545, 0.4319], ["Nd", 0.3496, 0.0241, 0.5786], ["Nd", 0.3802, 0.8067, 0.4976], ["Nd", 0.9587, 0.6148, 0.9127], ["O", 0.6157, 0.8898, 0.6586], ["Nd", 0.9573, 0.6351, 0.7456], ["O", 0.7065, 0.0649, 0.5388], ["O", 0.2764, 0.9668, 0.9592], ["O", 0.2455, 0.8399, 0.5878], ["O", 0.0495, 0.6986, 0.6883], ["O", 0.5052, 0.8945, 0.5433], ["Nd", 0.8681, 0.5998, 0.5762], ["Nd", 0.3545, 0.9922, 0.7479], ["Nd", 0.9953, 0.749, 0.484], ["O", 0.1989, 0.8607, 0.7346], ["O", 0.2416, 0.3338, 0.5295], ["O", 0.5286, 0.1167, 0.7421], ["Nd", 0.4355, 0.3292, 0.7448], ["Nd", 0.0992, 0.334, 0.7474], ["Nd", 0.1865, 0.1417, 0.4896], ["O", 0.0396, 0.5848, 0.5308], ["Nd", 0.5739, 0.7416, 0.7003], ["Nd", 0.4691, 0.3219, 0.8873], ["O", 0.9506, 0.4438, 0.7138], ["Nd", 0.0964, 0.9842, 0.9202], ["O", 0.0085, 0.2412, 0.508], ["O", 0.3317, 0.0136, 0.6745], ["O", 0.3036, 0.6409, 0.5277], ["In", 0.0682, 0.897, 0.5824], ["O", 0.3994, 0.1325, 0.8868], ["O", 0.9506, 0.4121, 0.8897], ["Nd", 0.246, 0.4885, 0.4842], ["O", 0.1329, 0.544, 0.7681], ["O", 0.6217, 0.6812, 0.8322], ["Nd", 0.4519, 0.8066, 0.833], ["O", 0.0617, 0.2908, 0.6397], ["O", 0.7775, 0.7181, 0.8979], ["O", 0.6732, 0.0149, 0.9625], ["O", 0.1163, 0.0646, 0.5543], ["O", 0.8139, 0.4962, 0.9535], ["O", 0.7792, 0.6735, 0.7054], ["O", 0.1582, 0.5682, 0.8915], ["Nd", 0.7709, 0.9383, 0.9067], ["O", 0.4319, 0.6518, 0.8872], ["O", 0.1369, 0.1304, 0.419], ["O", 0.023, 0.9849, 0.464], ["Nd", 0.6683, 0.1848, 0.7885], ["Nd", 0.6205, 0.4819, 0.8084], ["O", 0.622, 0.6305, 0.9723], ["Nd", 0.2754, 0.702, 0.9274], ["O", 0.4343, 0.2751, 0.6786], ["Nd", 0.6806, 0.26, 0.5822], ["O", 0.0417, 0.702, 0.606], ["O", 0.773, 0.2596, 0.4602], ["O", 0.2292, 0.4982, 0.6079], ["Nd", 0.8892, 0.4056, 0.4904], ["O", 0.0555, 0.4927, 0.4516], ["Nd", 0.9466, 0.1536, 0.8402], ["O", 0.3337, 0.9688, 0.8142], ["O", 0.9561, 0.9193, 0.8709], ["O", 0.0602, 0.3416, 0.815], ["O", 0.3653, 0.3704, 0.9758], ["O", 0.2744, 0.7132, 0.814], ["O", 0.9715, 0.6309, 0.8456], ["O", 0.4613, 0.8059, 0.7566], ["Nd", 0.9844, 0.9952, 0.7462], ["O", 0.1148, 0.1573, 0.8856], ["O", 0.2807, 0.2916, 0.4489], ["Nd", 0.7834, 0.3194, 0.9139], ["Nd", 0.5468, 0.0769, 0.4983], ["Nd", 0.403, 0.4806, 0.6518], ["In", 0.6111, 0.6385, 0.8968], ["Nd", 0.5638, 0.1062, 0.6727], ["O", 0.8728, 0.5126, 0.6352], ["O", 0.4728, 0.9274, 0.4487], ["O", 0.5414, 0.0828, 0.607], ["O", 0.5481, 0.2365, 0.9489], ["O", 0.1211, 0.1221, 0.9832], ["O", 0.0615, 0.1571, 0.7097], ["Nd", 0.8766, 0.7974, 0.6598], ["Nd", 0.2999, 0.6593, 0.7463], ["O", 0.8786, 0.8987, 0.978], ["O", 0.6491, 0.3573, 0.7509], ["O", 0.4258, 0.5274, 0.4562], ["O", 0.3325, 0.0159, 0.5106], ["O", 0.8306, 0.6012, 0.4728], ["Nd", 0.2656, 0.1563, 0.8334], ["Nd", 0.7488, 0.448, 0.6886], ["O", 0.0578, 0.7664, 0.9526], ["O", 0.2798, 0.3542, 0.868], ["O", 0.2351, 0.4093, 0.6975], ["O", 0.6148, 0.109, 0.4281], ["Nd", 0.2217, 0.5206, 0.8306], ["In", 0.1828, 0.6403, 0.5719], ["Nd", 0.1336, 0.3527, 0.9155], ["O", 0.892, 0.1593, 0.5854], ["O", 0.1854, 0.5225, 0.9629], ["Nd", 0.0682, 0.5036, 0.6567], ["O", 0.0365, 0.9494, 0.6386], ["O", 0.7797, 0.7645, 0.6015], ["O", 0.582, 0.9136, 0.8824], ["In", 0.9179, 0.4526, 0.8287], ["O", 0.9555, 0.8144, 0.7822], ["O", 0.4973, 0.2198, 0.5381], ["Nd", 0.9172, 0.1386, 0.6544], ["Nd", 0.6492, 0.9144, 0.5887], ["Nd", 0.2087, 0.8343, 0.6658], ["O", 0.6357, 0.4585, 0.8847], ["O", 0.8051, 0.4065, 0.5507], ["Nd", 0.0817, 0.2683, 0.5746], ["O", 0.5683, 0.5388, 0.6845], ["O", 0.2801, 0.2125, 0.7641], ["O", 0.8118, 0.5632, 0.793], ["O", 0.357, 0.6874, 0.6799], ["O", 0.4134, 0.5112, 0.7791], ["In", 0.3807, 0.3287, 0.5677], ["O", 0.8311, 0.8196, 0.4467], ["O", 0.5117, 0.4015, 0.5994], ["Nd", 0.816, 0.7505, 0.8276], ["O", 0.0956, 0.0503, 0.8057], ["O", 0.955, 0.8623, 0.5368], ["O", 0.9622, 0.2767, 0.9558], ["O", 0.857, 0.9787, 0.6932]]}, "structure_after_r2scan": {"lattice_angstrom": [[11.361, 0.0, 0.0], [0.0, 11.361, 0.0], [0.0, 0.0, 34.604]], "sites_fractional": [["Ge", 0.0235, 0.0197, 0.4166], ["Ge", 0.2449, 0.24, 0.4054], ["Ge", 0.0615, 0.5393, 0.4057], ["Ge", 0.2021, 0.7145, 0.4072], ["Ge", 0.5302, 0.994, 0.4118], ["Ge", 0.723, 0.2237, 0.4184], ["Ge", 0.5116, 0.5448, 0.4179], ["Ge", 0.7776, 0.675, 0.4344], ["Ge", 0.131, 0.3769, 0.3651], ["Ge", 0.3872, 0.1157, 0.3696], ["Ge", 0.1164, 0.8764, 0.3709], ["Ge", 0.3756, 0.6351, 0.3709], ["Ge", 0.617, 0.3774, 0.3785], ["Ge", 0.8716, 0.1241, 0.3754], ["Ge", 0.6418, 0.8651, 0.3687], ["Ge", 0.8762, 0.6182, 0.3719], ["Ge", 0.9949, 0.2475, 0.3301], ["Ge", 0.2502, 0.9967, 0.33], ["Ge", 0.9941, 0.7504, 0.3293], ["Ge", 0.2586, 0.5047, 0.3275], ["Ge", 0.5029, 0.2534, 0.3305], ["Ge", 0.7559, 0.001, 0.3294], ["Ge", 0.5026, 0.7544, 0.3289], ["Ge", 0.7471, 0.4932, 0.3319], ["Ge", 0.125, 0.125, 0.2873], ["Ge", 0.375, 0.375, 0.2873], ["Ge", 0.125, 0.625, 0.2873], ["Ge", 0.375, 0.875, 0.2873], ["Ge", 0.625, 0.125, 0.2873], ["Ge", 0.875, 0.375, 0.2873], ["Ge", 0.625, 0.625, 0.2873], ["Ge", 0.875, 0.875, 0.2873], ["Ge", 0.0, 0.0, 0.2462], ["Ge", 0.25, 0.25, 0.2462], ["Ge", 0.0, 0.5, 0.2462], ["Ge", 0.25, 0.75, 0.2462], ["Ge", 0.5, 0.0, 0.2462], ["Ge", 0.75, 0.25, 0.2462], ["Ge", 0.5, 0.5, 0.2462], ["Ge", 0.75, 0.75, 0.2462], ["Ge", 0.125, 0.375, 0.2052], ["Ge", 0.375, 0.125, 0.2052], ["Ge", 0.125, 0.875, 0.2052], ["Ge", 0.375, 0.625, 0.2052], ["Ge", 0.625, 0.375, 0.2052], ["Ge", 0.875, 0.125, 0.2052], ["Ge", 0.625, 0.875, 0.2052], ["Ge", 0.875, 0.625, 0.2052], ["Ge", 0.0, 0.25, 0.1642], ["Ge", 0.25, 0.0, 0.1642], ["Ge", 0.0, 0.75, 0.1642], ["Ge", 0.25, 0.5, 0.1642], ["Ge", 0.5, 0.25, 0.1642], ["Ge", 0.75, 0.0, 0.1642], ["Ge", 0.5, 0.75, 0.1642], ["Ge", 0.75, 0.5, 0.1642], ["Ge", 0.125, 0.125, 0.1231], ["Ge", 0.375, 0.375, 0.1231], ["Ge", 0.125, 0.625, 0.1231], ["Ge", 0.375, 0.875, 0.1231], ["Ge", 0.625, 0.125, 0.1231], ["Ge", 0.875, 0.375, 0.1231], ["Ge", 0.625, 0.625, 0.1231], ["Ge", 0.875, 0.875, 0.1231], ["Ge", 0.9956, 0.0037, 0.0822], ["Ge", 0.2521, 0.2481, 0.0826], ["Ge", 0.9986, 0.5015, 0.0797], ["Ge", 0.25, 0.7485, 0.0807], ["Ge", 0.4998, 0.9992, 0.0808], ["Ge", 0.7457, 0.2549, 0.0797], ["Ge", 0.5018, 0.4988, 0.081], ["Ge", 0.753, 0.7469, 0.0827], ["Ge", 0.1223, 0.365, 0.0416], ["Ge", 0.3811, 0.1324, 0.0391], ["Ge", 0.1242, 0.8819, 0.0418], ["Ge", 0.3749, 0.6191, 0.0397], ["Ge", 0.6265, 0.3839, 0.035], ["Ge", 0.8668, 0.1245, 0.0395], ["Ge", 0.6217, 0.8623, 0.0426], ["Ge", 0.8765, 0.6351, 0.0367], ["Ge", 0.0096, 0.2296, 0.9989], ["Ge", 0.2307, 0.0254, 0.0023], ["Ge", 0.9836, 0.7903, 0.9968], ["Ge", 0.2631, 0.4713, 0.002], ["Ge", 0.4828, 0.2728, 0.9937], ["Ge", 0.7529, 0.9765, 0.0025], ["Ge", 0.5122, 0.7304, 0.998], ["Ge", 0.7332, 0.5362, 0.9936], ["O", 0.2744, 0.1925, 0.6037], ["O", 0.8427, 0.0862, 0.787], ["O", 0.5292, 0.2875, 0.8196], ["Nd", 0.1352, 0.8527, 0.8222], ["Nd", 0.2306, 0.1998, 0.6714], ["O", 0.4396, 0.7936, 0.9594], ["O", 0.7201, 0.2004, 0.6486], ["O", 0.2068, 0.8545, 0.8868], ["O", 0.7963, 0.3181, 0.8335], ["O", 0.8052, 0.1325, 0.8935], ["Nd", 0.4694, 0.0024, 0.9293], ["Nd", 0.9075, 0.0546, 0.5268], ["O", 0.1994, 0.7476, 0.4575], ["O", 0.6218, 0.6562, 0.4278], ["Nd", 0.3323, 0.0041, 0.5817], ["Nd", 0.371, 0.8062, 0.4996], ["Nd", 0.9555, 0.6165, 0.9112], ["O", 0.5932, 0.8961, 0.6583], ["Nd", 0.968, 0.6351, 0.7477], ["O", 0.7098, 0.0499, 0.5438], ["O", 0.2749, 0.9758, 0.9569], ["O", 0.2377, 0.8246, 0.5937], ["O", 0.0522, 0.6918, 0.6897], ["O", 0.4973, 0.8787, 0.5456], ["Nd", 0.8599, 0.5933, 0.5816], ["Nd", 0.3578, 0.9907, 0.7489], ["Nd", 0.9989, 0.7266, 0.4879], ["O", 0.202, 0.8513, 0.7396], ["O", 0.2486, 0.3217, 0.5326], ["O", 0.5296, 0.1195, 0.7409], ["Nd", 0.4353, 0.3213, 0.7459], ["Nd", 0.0995, 0.3316, 0.7489], ["Nd", 0.1835, 0.1386, 0.492], ["O", 0.0209, 0.57, 0.5342], ["Nd", 0.5652, 0.7434, 0.6994], ["Nd", 0.4741, 0.3023, 0.8833], ["O", 0.9529, 0.4447, 0.7182], ["Nd", 0.0923, 0.9823, 0.9178], ["O", 0.0117, 0.2359, 0.5118], ["O", 0.3184, 0.0115, 0.6787], ["O", 0.2809, 0.6431, 0.5278], ["In", 0.0603, 0.8845, 0.5854], ["O", 0.4026, 0.1182, 0.8826], ["O", 0.9518, 0.4188, 0.8891], ["Nd", 0.2515, 0.4763, 0.4892], ["O", 0.1385, 0.5433, 0.7706], ["O", 0.6236, 0.6795, 0.8302], ["Nd", 0.4543, 0.8056, 0.8313], ["O", 0.0578, 0.2842, 0.6415], ["O", 0.7787, 0.7203, 0.8967], ["O", 0.6647, 0.004, 0.9621], ["O", 0.1183, 0.0514, 0.5556], ["O", 0.806, 0.4991, 0.9513], ["O", 0.7775, 0.6728, 0.7078], ["O", 0.1592, 0.5597, 0.8888], ["Nd", 0.7664, 0.9382, 0.9066], ["O", 0.4318, 0.6594, 0.8849], ["O", 0.1434, 0.1266, 0.4208], ["O", 0.0208, 0.9968, 0.4667], ["Nd", 0.6737, 0.1925, 0.7831], ["Nd", 0.6225, 0.4798, 0.8083], ["O", 0.6176, 0.6319, 0.9748], ["Nd", 0.2714, 0.6965, 0.9224], ["O", 0.4251, 0.275, 0.6799], ["Nd", 0.6883, 0.249, 0.5828], ["O", 0.0275, 0.6965, 0.6071], ["O", 0.7869, 0.2718, 0.4604], ["O", 0.2263, 0.5053, 0.6148], ["Nd", 0.8979, 0.4038, 0.4977], ["O", 0.0667, 0.5032, 0.4556], ["Nd", 0.942, 0.1458, 0.8417], ["O", 0.3279, 0.9642, 0.8138], ["O", 0.9468, 0.9232, 0.8714], ["O", 0.0678, 0.337, 0.8169], ["O", 0.3639, 0.3683, 0.9789], ["O", 0.2816, 0.7095, 0.8154], ["O", 0.9701, 0.6332, 0.8463], ["O", 0.4663, 0.806, 0.7572], ["Nd", 0.9778, 0.9965, 0.7486], ["O", 0.1118, 0.1567, 0.8855], ["O", 0.2763, 0.2921, 0.4516], ["Nd", 0.7855, 0.3278, 0.9076], ["Nd", 0.5455, 0.0624, 0.5063], ["Nd", 0.402, 0.4704, 0.6534], ["In", 0.6114, 0.6401, 0.8928], ["Nd", 0.549, 0.1046, 0.6694], ["O", 0.8685, 0.5112, 0.6399], ["O", 0.4745, 0.9238, 0.4524], ["O", 0.516, 0.077, 0.603], ["O", 0.5295, 0.2206, 0.9486], ["O", 0.1096, 0.1134, 0.983], ["O", 0.0564, 0.1569, 0.7124], ["Nd", 0.8837, 0.7885, 0.6616], ["Nd", 0.3047, 0.6603, 0.7484], ["O", 0.8735, 0.8953, 0.9777], ["O", 0.6535, 0.3657, 0.7502], ["O", 0.4225, 0.5387, 0.4587], ["O", 0.3325, 0.0138, 0.5136], ["O", 0.8306, 0.5868, 0.4723], ["Nd", 0.2572, 0.1504, 0.8331], ["Nd", 0.7498, 0.4724, 0.695], ["O", 0.0527, 0.7615, 0.9521], ["O", 0.2907, 0.348, 0.8672], ["O", 0.2293, 0.4018, 0.6999], ["O", 0.6188, 0.1085, 0.4357], ["Nd", 0.2397, 0.5141, 0.8288], ["In", 0.1772, 0.6362, 0.5767], ["Nd", 0.1335, 0.3585, 0.9111], ["O", 0.9017, 0.1471, 0.587], ["O", 0.1925, 0.5223, 0.9609], ["Nd", 0.0643, 0.4927, 0.6601], ["O", 0.0371, 0.9439, 0.6408], ["O", 0.7748, 0.7638, 0.605], ["O", 0.5803, 0.9036, 0.8833], ["In", 0.9264, 0.4522, 0.8275], ["O", 0.9597, 0.8132, 0.7827], ["O", 0.5239, 0.2332, 0.5346], ["Nd", 0.9157, 0.1271, 0.6558], ["Nd", 0.6381, 0.9074, 0.5919], ["Nd", 0.2078, 0.8315, 0.671], ["O", 0.6288, 0.4557, 0.8827], ["O", 0.8043, 0.4021, 0.5546], ["Nd", 0.0861, 0.2496, 0.5777], ["O", 0.563, 0.5438, 0.6843], ["O", 0.2818, 0.2076, 0.766], ["O", 0.8163, 0.5605, 0.7926], ["O", 0.357, 0.692, 0.6837], ["O", 0.4157, 0.5025, 0.782], ["In", 0.3933, 0.2973, 0.5701], ["O", 0.8462, 0.8062, 0.4468], ["O", 0.5102, 0.384, 0.604], ["Nd", 0.8205, 0.7469, 0.8273], ["O", 0.0924, 0.0476, 0.8069], ["O", 0.9607, 0.8535, 0.5365], ["O", 0.9698, 0.2898, 0.9551], ["O", 0.8632, 0.9651, 0.6947]]}, "definitions": "The barrier for holes is the channel's valence edge less the insulator's, and that for electrons is the insulator's conduction edge less the channel's. By our own rule, the glass's valence edge passes over one filled level for every 20 anions, which in oxides usually puts it 0.2 to 0.7 eV under the highest, and with nitrogen can put it further. Its conduction edge passes over up to as many empty levels that are spread over fewer than ten atoms.", "run_times": ["r²SCAN and HSE06 on the channel's crystal in our DFT code (8 atoms): 44 s on 16 vCPUs (Intel Xeon).", "melt, quench and vibrations of the glass with PET-MAD, 6 runs (95 atoms): 1,326 to 1,377 s each on 4 vCPUs (AMD EPYC).", "r²SCAN relaxation of the glass in our DFT code, 6 runs (95 atoms): 189 to 937 s each on 16 vCPUs (AMD EPYC).", "levels of the glass in our DFT code, once with HSE06 and twice with dielectric-dependent PBE0, 6 runs (95 atoms): 258 to 744 s each on 16 vCPUs (AMD EPYC, Intel Xeon).", "melt and quench of the insulator on the channel with PET-MAD, 10 runs (224 atoms): 914 to 1,237 s each on 16 vCPUs (AMD EPYC, Intel Xeon).", "r²SCAN relaxation of the stack in our DFT code, 10 runs (224 atoms): 381 to 754 s each on 16 vCPUs (AMD EPYC, Intel Xeon)."]}